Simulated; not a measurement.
{"formula": "Cs2PdI2Br4", "space_group": "I4/mmm", "property": "surface energy and band edges", "of": {"face": "(1 0 1)", "terminations": ["Cs, with 2 Br at 0.27 Å beneath it as cut", "I, with I at 1.98 Å beneath it as cut"]}, "method": {"name": "r²SCAN+rVV10 on a slab, with HSE06 for the band edges that are marked so", "program": "dft", "known_error": "In our tests on ten faces, ionisation energies were on average 0.4 eV off in HSE06 and 0.8 in r²SCAN, and up to 1.1 and 1.7 too low (MgO), and seven faces' affinities 0.3 and 0.4 eV off on average, and up to 0.9 and 1.2; the surface energy is untested."}, "notes": ["The cut breaks 7.8 Cs–Br (3.75 Å), 7.8 Cs–I (4.28 Å) and 1.9 Pd–I (3.01 Å) bonds per nm², for the two new faces together.", "The slab's two sides differ, so its energy and stress are their means, and any pair of numbers is in the order of the terminations.", "The slab is bare and stoichiometric. A learned potential (PET-OMat) chose its cut and starting positions, from which r²SCAN+rVV10 relaxed it, with its middle held. A reconstruction may have been missed.", "The remaining notes are on the crystal's structure and ground state.", "With spin–orbit coupling a gap in r²SCAN+rVV10 is usually too narrow, so it needn't be nearer the real one than the gap without."], "caution": "The crystal's structure or ground state is in some doubt; see the notes after the results.", "values": {"mean_surface_energy_J_per_m2": 0.22, "ionisation_energy_eV": [5.24, 6.08], "electron_affinity_eV": [4.6, 5.45], "ionisation_energy_hse06_eV": [5.77, 6.43], "electron_affinity_hse06_eV": [4.55, 5.21], "mean_tensile_surface_stress_averaged_over_directions_N_per_m": 0.3, "outer_atoms_move_out_from_slab_middle_A": [{"Cs": -0.19}, {"I": 0.11}]}, "structure": {"cell": {"a": 8.414, "c": 8.889}, "sites": [["Cs", "4d", 0, 0.5, 0.25], ["Pd", "2a", 0, 0, 0], ["I", "4e", 0, 0, 0.3382], ["Br", "8h", 0.2066, 0.2066, 0]], "relaxed_in": "r²SCAN+rVV10", "starting_structure": "a measured one from the Crystallography Open Database", "slab": {"atoms": 36, "thickness_A": 24.4, "surface_cell": {"a": 7.43, "b": 7.43, "gamma": 69.0}}}, "ground_state": {"method": "r²SCAN+rVV10", "program": "dft", "energy_above_hull_meV_per_atom": 0, "magnetic_order": "none"}, "notes_on_the_results": {"notes": ["The values leave out spin–orbit coupling, which takes the crystal's gap from 0.64 to 0.43 eV, and can move both band edges.", "Another cut of this face gives 0.26 J/m², as the mean of its two sides.", "The remaining notes are on the crystal's structure and ground state.", "In our tests on compounds of Rh, Ir, Pd, Pt or Au with oxygen or a halogen, so narrow a gap in r²SCAN+rVV10 was typically 45 to 65% narrower than HSE06's, which may itself be too wide."]}, "run_times": {"this_property": ["The learned potential PET-OMat, first guess at the structure, which DFT may not use (9 atoms): 8 s on 4 vCPUs (Intel Xeon).", "The learned potential PET-OMat, screening and relaxations of candidate slabs, 3 runs (at most 128 atoms): from 35 s (1 face) to 4.8 min (12 faces) on 16 vCPUs (AMD EPYC), summing to 6.0 min.", "r²SCAN+rVV10 single point, 16 runs: from 19 s (18 atoms, 48 k-points) to 9.3 min (72 atoms, 32 k-points, cell with vacuum) on 16 vCPUs (Intel Xeon), summing to 36 min.", "r²SCAN+rVV10 single point, 4 runs: from 14 s (9 atoms, 96 k-points) to 40 s (27 atoms, 4 k-points, cell with vacuum) on 4 vCPUs (Intel Xeon), summing to 1.7 min.", "r²SCAN+rVV10 relaxation in a fixed cell, 9 runs (cell with vacuum): from 28 s (27 atoms, 9 k-points, 4 steps) to 8.7 min (72 atoms, 15 k-points, 6 steps) on 16 vCPUs (Intel Xeon), summing to 20 min.", "r²SCAN+rVV10 single point with band energies, 3 runs (cell with vacuum): from 64 s (36 atoms, 16 k-points, bands at 13 k-points) to 2.2 min (45 atoms, 12 k-points, bands at 14 k-points) on 16 vCPUs (Intel Xeon), summing to 4.9 min.", "r²SCAN+rVV10 single point with band energies, 2 runs (9 atoms, bands at 1 k-point): 8 s (4×4×4 k-mesh) and 9 s (75 k-points) on 4 vCPUs (Intel Xeon).", "HSE06 single point with band energies (9 atoms, 75 k-points, bands at 2 k-points): 49 s on 16 vCPUs (Intel Xeon).", "HSE06 single point, 4 runs (cell with vacuum): from 1.9 min (27 atoms, 4 k-points) to 17 min (54 atoms, 6 k-points) on 16 vCPUs (Intel Xeon), summing to 24 min.", "Together these used 25 vCPU-hours.", "These runs were for 4 cuts of its faces together."]}}